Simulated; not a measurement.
{"material": "Im-3m W(110) on R-3m B₁₃C₂(01-12)", "family": "joints between two conductors", "design": {"substrate": "B13C2", "film": "W", "fit": 1}, "method": "One abrupt interface between two stoichiometric slabs in vacuum, at 0 K, with the film strained to the substrate. Indices are on the axes of each space group's standard setting. Each crystal was relaxed beforehand in r²SCAN+rVV10 in VASP. The learned potential PET-MAD ranked its faces and endings, and with D3 chose the arrangement, and but for magnetic metals and some other magnets set the film's thinning and inner displacements and each slab's far face, which DFT holds as they are. r²SCAN+rVV10 in our DFT code (PAW, 480 eV, dipole correction) relaxed up to 6 Å on each side of the interface, and the same atoms of each slab alone, for up to three pairs of endings. The values are those of the pair with the highest work of separation less the cost of its two cuts, which is the potential's less what the bare slabs gain in DFT.", "check_against_measurements": {"summary": "The works were compared with published values for 30 pairs. The 6 pairs of solid elements, whose values rest on estimated surface energies, were 0.27 J/m² off (root mean square), but the 24 of a metal on a carbide, nitride or boride, mostly measured as liquid drops and then raised by 28% (the median by which the solid metals' calculated surface energies exceed their liquids' measured surface tensions), were 1.3 J/m² too high on average, and their differences hardly beat predicting none (1.15 against 1.26 J/m²). The work functions of 41 faces, nearly all of elements, were 0.31 eV off, and 0.11 eV too low on average. Works between other compounds, and the distance, are unchecked. About a fifth of the library was added after this comparison: most of its magnets, ordered alloys and semimetals, every crystal of over 24 atoms, and those with Pr, Nd or a noble gas.", "properties": {"work of separation": {"bar": "missed, with an error in a change of 1.18 J/m², against a bar of 0.45 and 1.44 for predicting no change", "least_change_taken_as_resolved": "1.45 J/m²"}, "contact potential": {"bar": "missed, with an error in a change of 0.41 eV, against a bar of 0.30 and 0.82 for predicting no change", "least_change_taken_as_resolved": "0.45 eV"}}}, "warnings": ["Nothing tests how far the two crystals would react in time, or whether this interface could be grown. Other faces, endings or oxygen contents can give very different values."], "caution": "Some of these results are doubtful; see the notes after them.", "substrate": {"formula": "B13C2", "space_group": "R-3m", "lattice_lengths_A": [5.644, 5.644, 12.078], "face": "(01-12)", "cells_in_the_ending": 1, "outer_planes_before_relaxing": "B₃, C at 0.6 Å, B₂ at 1.0 Å, B₃ at 1.5 Å", "on_the_relaxed_bare_face": "each element's outermost atom lies at a depth of 0.0 Å for B and 0.6 Å for C", "bare_work_function_eV": 5.32}, "film": {"formula": "W", "space_group": "Im-3m", "lattice_lengths_A": [3.159, 3.159, 3.159], "face": "(110)", "cells_in_the_ending": 1, "outer_planes_before_relaxing": "W, W at 2.2 Å", "note": "The lattice lengths are the unstrained crystal's, and the bare levels the strained film's.", "bare_work_function_eV": 4.9}, "fit": "12 cells of W(110) on 3 of B₁₃C₂(01-12), with [1-1-1] along [2-1-10], in 87.7 Å² and 207 atoms; the film is strained by +3.2% and +0.4% in the plane and −1.2% along its normal", "values": {"work_of_separation_J_per_m2": 5.43, "shortest_distance_across_A": 2.13, "contact_potential_eV": -0.42}, "standard_errors": {"work_of_separation_J_per_m2": 0.03, "contact_potential_eV": 0.31, "shortest_distance_across_A": 0.05}, "definitions": {"work_of_separation_J_per_m2": "The energy to part the interface into two relaxed slabs, with the film still strained.", "shortest_distance_across_A": "The shortest distance between an atom of the substrate and one of the film.", "contact_potential_eV": "The film's work function less the substrate's, on the bare faces that join.", "standard_errors": "Rough allowances for tied endings, a field in a slab, charge in r²SCAN's bands or a semimetal's gap on the k-mesh. They aren't statistical, and leave out the method's own error."}, "search": ["the learned potential PET-MAD, with D3's dispersion, relaxed 30 placings of 3 pairs of endings, and has a work of separation of 5.69 J/m² for this one", "B₁₃C₂ ends, before relaxing and in one cell of its face, in B₃, C at 0.6 Å, B₂ at 1.0 Å, B₃ at 1.5 Å"], "other_endings": ["in the same DFT with B₁₃C₂ ending in C, B₂ at 0.4 Å, B₃ at 0.9 Å, B₂ at 1.4 Å, which ranks 0.13 J/m² behind: contact potential −1.04 eV and work of separation 5.50 J/m², with a bare work function of 5.94 eV for B₁₃C₂ and W–C nearest across (its joined cell's furthest atom, of B, moved 1.21 Å; less sure, for a rearranged joined cell)", "in the same DFT with B₁₃C₂ ending in B₃, B₃ at 1.2 Å, C at 1.6 Å, B₂ at 2.1 Å, which ranks 0.55 J/m² behind: contact potential −0.18 eV and work of separation 5.17 J/m², with a bare work function of 5.08 eV for B₁₃C₂ and W–B nearest across (its joined cell's furthest atom, of B, moved 0.49 Å)", "another pair of endings ties with the first, in this ranking or in the potential's alone, so its values could have come first"], "bonding": "shortest distance across 2.13 Å (W–B, the film's atom first); contacts within 1.17 times their covalent radii and 0.7 Å of both atoms' shortest: W–B 47.9 per nm² at 2.13–2.67 Å, W–C 9.1 per nm² at 2.16–2.49 Å", "structure": {"cell_A": [[0.0, 5.644, 0.0], [-15.538, 0.0, 0.0], [0.0, 0.0, 35.84]], "symbols": "B B B C B B B B B B B C B B B B B B C B B B B B B B C B B B B B B C B B B B B B B C B B B B B B C B B B B B B B C B B B B B B C B B B B B B B C B B B B B B C B B B B B B B C B B B B B B C B B B B B B B C B B B B B B C B B B B B B B C B B B B B B C B B B B B B B C B B B W W W W W W W W W W W W W W W W W W W W W W W W W W W W W W W W W W W W W W W W W W W W W W W W W W W W W W W W W W W W W W W W W W W W W W W W", "substrate_atoms": 135, "positions_from_the_learned_potential_A": [[-9.39, 2.83, 6.6], [-8.0, 2.02, 6.84], [-8.0, 3.63, 6.85], [-10.17, 0.0, 7.24], [-9.48, 1.35, 7.46], [-9.48, 4.3, 7.46], [-6.92, 2.82, 7.92], [-6.26, 0.0, 7.84], [-5.26, 2.82, 7.97], [-7.94, 4.29, 8.45], [-7.93, 1.35, 8.45], [-7.26, 0.0, 8.88], [-9.46, 3.72, 9.21], [-9.46, 1.93, 9.21], [-7.9, 2.82, 9.43], [-6.46, 0.0, 10.26], [-10.1, 4.73, 10.47], [-10.09, 0.91, 10.47], [-7.14, 2.82, 10.83], [-6.43, 4.19, 11.27], [-6.43, 1.45, 11.27], [-9.13, 0.0, 11.68], [-8.25, 2.82, 11.74], [-7.38, 0.0, 11.8], [-10.08, 1.45, 12.2], [-10.08, 4.19, 12.2], [-9.34, 2.83, 12.69], [-6.4, 0.92, 13.04], [-6.4, 4.75, 13.03], [-10.07, 0.02, 13.24], [-8.61, 2.87, 14.13], [-7.03, 1.94, 14.34], [-7.04, 3.78, 14.32], [-9.32, 0.06, 14.62], [-8.56, 1.4, 15.09], [-8.55, 4.38, 15.06], [-6.17, 2.89, 15.65], [-9.88, 0.11, 16.03], [-9.54, 2.92, 15.77], [-7.05, 4.41, 16.03], [-7.02, 1.4, 16.1], [-6.15, 0.05, 16.32], [-8.66, 4.31, 16.81], [-8.68, 1.62, 16.83], [-4.92, 3.03, 16.89], [-4.21, 2.83, 6.6], [-2.82, 2.02, 6.84], [-2.82, 3.63, 6.85], [-4.99, 0.0, 7.24], [-4.3, 1.35, 7.46], [-4.3, 4.3, 7.46], [-1.74, 2.82, 7.92], [-1.08, 0.0, 7.84], [-0.08, 2.82, 7.97], [-2.76, 4.29, 8.45], [-2.75, 1.35, 8.45], [-2.08, 0.0, 8.88], [-4.28, 3.72, 9.21], [-4.28, 1.93, 9.21], [-2.72, 2.82, 9.43], [-1.28, 0.0, 10.26], [-4.92, 4.73, 10.47], [-4.92, 0.91, 10.47], [-1.96, 2.82, 10.83], [-1.25, 4.19, 11.27], [-1.25, 1.45, 11.27], [-3.95, 0.0, 11.68], [-3.08, 2.82, 11.74], [-2.2, 0.0, 11.8], [-4.9, 1.45, 12.2], [-4.9, 4.19, 12.2], [-4.2, 2.81, 12.62], [-1.22, 0.86, 12.98], [-1.2, 4.72, 12.98], [-4.87, 5.63, 13.21], [-3.38, 2.77, 13.97], [-1.85, 1.81, 14.21], [-1.79, 3.66, 14.18], [-4.03, 5.57, 14.51], [-3.38, 1.28, 15.02], [-3.25, 4.27, 14.86], [-0.85, 2.74, 15.28], [-4.65, 0.01, 15.91], [-4.29, 2.81, 15.4], [-1.8, 4.17, 15.97], [-1.81, 1.28, 15.99], [-1.08, 5.55, 16.5], [-3.53, 4.04, 16.54], [-3.69, 1.45, 16.73], [-1.15, 2.69, 16.88], [-14.57, 2.83, 6.6], [-13.18, 2.02, 6.84], [-13.18, 3.63, 6.85], [-15.35, 0.0, 7.24], [-14.66, 1.35, 7.46], [-14.66, 4.3, 7.46], [-12.1, 2.82, 7.92], [-11.44, 0.0, 7.84], [-10.43, 2.82, 7.97], [-13.12, 4.29, 8.45], [-13.11, 1.35, 8.45], [-12.44, 0.0, 8.88], [-14.64, 3.72, 9.21], [-14.64, 1.93, 9.21], [-13.08, 2.82, 9.43], [-11.64, 0.0, 10.26], [-15.28, 4.73, 10.47], [-15.27, 0.91, 10.47], [-12.32, 2.82, 10.83], [-11.61, 4.19, 11.27], [-11.61, 1.45, 11.27], [-14.31, 0.0, 11.68], [-13.43, 2.82, 11.74], [-12.56, 0.0, 11.8], [-15.26, 1.45, 12.2], [-15.26, 4.19, 12.2], [-14.54, 2.82, 12.66], [-11.59, 0.91, 12.99], [-11.59, 4.77, 12.99], [-15.23, 5.64, 13.22], [-13.79, 2.84, 14.06], [-12.23, 1.93, 14.23], [-12.25, 3.79, 14.22], [-14.48, 0.02, 14.59], [-13.72, 1.36, 15.02], [-13.74, 4.32, 15.03], [-11.23, 2.88, 15.27], [-15.05, 5.61, 16.01], [-14.7, 2.81, 15.72], [-12.19, 4.34, 16.0], [-12.19, 1.44, 16.01], [-11.44, 0.09, 16.52], [-13.96, 4.18, 16.73], [-13.94, 1.49, 16.73], [-11.47, 2.93, 16.86], [-3.27, 2.77, 29.24], [-4.56, 1.83, 27.13], [-3.27, 2.77, 24.92], [-4.57, 1.87, 22.74], [-3.19, 2.93, 20.64], [-4.48, 2.03, 18.71], [-0.68, 1.83, 29.24], [-1.97, 0.89, 27.13], [-0.68, 1.83, 24.92], [-1.97, 0.93, 22.73], [-0.65, 1.88, 20.52], [-1.95, 1.16, 18.29], [-13.62, 0.89, 29.24], [-14.92, 5.6, 27.13], [-13.63, 0.89, 24.92], [-14.92, 5.6, 22.72], [-13.64, 0.84, 20.53], [-14.91, 5.62, 18.17], [-3.27, 5.6, 29.24], [-4.56, 4.66, 27.13], [-3.27, 5.6, 24.92], [-4.58, 4.7, 22.72], [-3.25, 0.04, 20.55], [-4.6, 5.02, 18.12], [-0.68, 4.66, 29.24], [-1.97, 3.72, 27.13], [-0.68, 4.66, 24.92], [-1.95, 3.76, 22.75], [-0.65, 4.73, 20.54], [-1.98, 4.05, 18.32], [-13.62, 3.71, 29.24], [-14.92, 2.77, 27.13], [-13.63, 3.71, 24.92], [-14.92, 2.78, 22.73], [-13.64, 3.67, 20.52], [-14.87, 2.81, 18.29], [-11.03, 2.77, 29.24], [-12.33, 1.83, 27.13], [-11.04, 2.77, 24.92], [-12.34, 1.8, 22.73], [-11.07, 2.63, 20.55], [-12.32, 1.52, 18.3], [-8.45, 1.83, 29.24], [-9.74, 0.89, 27.13], [-8.45, 1.83, 24.92], [-9.74, 0.85, 22.71], [-8.47, 1.77, 20.45], [-9.82, 0.23, 18.2], [-5.86, 0.89, 29.24], [-7.15, 5.6, 27.13], [-5.86, 0.89, 24.92], [-7.18, 5.59, 22.7], [-5.92, 0.92, 20.54], [-7.15, 0.19, 18.22], [-11.03, 5.6, 29.24], [-12.33, 4.66, 27.13], [-11.04, 5.6, 24.92], [-12.33, 4.62, 22.73], [-11.06, 5.45, 20.57], [-12.3, 4.39, 18.29], [-8.45, 4.66, 29.24], [-9.74, 3.72, 27.13], [-8.45, 4.66, 24.92], [-9.74, 3.67, 22.71], [-8.46, 4.57, 20.43], [-9.74, 3.07, 18.27], [-5.86, 3.71, 29.24], [-7.15, 2.77, 27.13], [-5.86, 3.71, 24.92], [-7.16, 2.78, 22.7], [-5.89, 3.8, 20.47], [-6.97, 2.98, 17.99]], "relaxed_positions_A": [[-9.39, 2.83, 6.6], [-8.0, 2.02, 6.84], [-8.0, 3.63, 6.85], [-10.17, 0.0, 7.24], [-9.48, 1.35, 7.46], [-9.48, 4.3, 7.46], [-6.92, 2.82, 7.92], [-6.26, 0.0, 7.84], [-5.26, 2.82, 7.97], [-7.94, 4.29, 8.45], [-7.93, 1.35, 8.45], [-7.26, 0.0, 8.88], [-9.46, 3.72, 9.21], [-9.46, 1.93, 9.21], [-7.9, 2.82, 9.43], [-6.46, 0.0, 10.26], [-10.1, 4.73, 10.47], [-10.09, 0.91, 10.47], [-7.14, 2.82, 10.83], [-6.43, 4.19, 11.27], [-6.43, 1.45, 11.27], [-9.13, 0.0, 11.68], [-8.25, 2.82, 11.74], [-7.38, 0.0, 11.8], [-10.08, 1.45, 12.2], [-10.08, 4.19, 12.2], [-9.34, 2.83, 12.69], [-6.41, 0.93, 13.04], [-6.41, 4.74, 13.02], [-10.06, 0.03, 13.24], [-8.62, 2.88, 14.13], [-7.04, 1.95, 14.34], [-7.04, 3.79, 14.32], [-9.34, 0.1, 14.65], [-8.57, 1.43, 15.15], [-8.55, 4.42, 15.07], [-6.18, 2.9, 15.68], [-9.98, 0.1, 16.03], [-9.53, 2.95, 15.81], [-7.04, 4.44, 16.03], [-7.01, 1.42, 16.13], [-6.18, 0.07, 16.38], [-8.68, 4.36, 16.79], [-8.6, 1.69, 16.9], [-4.93, 3.08, 16.9], [-4.21, 2.83, 6.6], [-2.82, 2.02, 6.84], [-2.82, 3.63, 6.85], [-4.99, 0.0, 7.24], [-4.3, 1.35, 7.46], [-4.3, 4.3, 7.46], [-1.74, 2.82, 7.92], [-1.08, 0.0, 7.84], [-0.08, 2.82, 7.97], [-2.76, 4.29, 8.45], [-2.75, 1.35, 8.45], [-2.08, 0.0, 8.88], [-4.28, 3.72, 9.21], [-4.28, 1.93, 9.21], [-2.72, 2.82, 9.43], [-1.28, 0.0, 10.26], [-4.92, 4.73, 10.47], [-4.92, 0.91, 10.47], [-1.96, 2.82, 10.83], [-1.25, 4.19, 11.27], [-1.25, 1.45, 11.27], [-3.95, 0.0, 11.68], [-3.08, 2.82, 11.74], [-2.2, 0.0, 11.8], [-4.9, 1.45, 12.2], [-4.9, 4.19, 12.2], [-4.19, 2.81, 12.63], [-1.22, 0.87, 12.99], [-1.21, 4.71, 12.99], [-4.88, 5.63, 13.22], [-3.38, 2.75, 13.99], [-1.86, 1.79, 14.23], [-1.79, 3.65, 14.19], [-4.06, 5.53, 14.55], [-3.38, 1.26, 15.05], [-3.25, 4.25, 14.88], [-0.87, 2.72, 15.3], [-4.67, 0.03, 15.96], [-4.3, 2.79, 15.43], [-1.79, 4.15, 16.0], [-1.81, 1.26, 16.02], [-1.08, 5.52, 16.59], [-3.53, 4.05, 16.58], [-3.62, 1.4, 16.76], [-1.09, 2.66, 16.9], [-14.57, 2.83, 6.6], [-13.18, 2.02, 6.84], [-13.18, 3.63, 6.85], [-15.35, 0.0, 7.24], [-14.66, 1.35, 7.46], [-14.66, 4.3, 7.46], [-12.1, 2.82, 7.92], [-11.44, 0.0, 7.84], [-10.43, 2.82, 7.97], [-13.12, 4.29, 8.45], [-13.11, 1.35, 8.45], [-12.44, 0.0, 8.88], [-14.64, 3.72, 9.21], [-14.64, 1.93, 9.21], [-13.08, 2.82, 9.43], [-11.64, 0.0, 10.26], [-15.28, 4.73, 10.47], [-15.27, 0.91, 10.47], [-12.32, 2.82, 10.83], [-11.61, 4.19, 11.27], [-11.61, 1.45, 11.27], [-14.31, 0.0, 11.68], [-13.43, 2.82, 11.74], [-12.56, 0.0, 11.8], [-15.26, 1.45, 12.2], [-15.26, 4.19, 12.2], [-14.54, 2.82, 12.67], [-11.6, 0.93, 13.0], [-11.6, 4.76, 13.0], [-15.23, 5.64, 13.23], [-13.8, 2.84, 14.06], [-12.24, 1.93, 14.24], [-12.25, 3.79, 14.23], [-14.49, 0.02, 14.61], [-13.75, 1.36, 15.06], [-13.75, 4.33, 15.06], [-11.26, 2.88, 15.3], [-15.03, 5.58, 16.05], [-14.71, 2.8, 15.79], [-12.2, 4.36, 16.03], [-12.2, 1.46, 16.04], [-11.48, 0.13, 16.6], [-13.95, 4.19, 16.77], [-13.93, 1.49, 16.76], [-11.43, 2.96, 16.9], [-3.24, 2.76, 29.29], [-4.54, 1.82, 27.17], [-3.24, 2.76, 24.97], [-4.54, 1.85, 22.78], [-3.19, 2.9, 20.65], [-4.47, 2.01, 18.7], [-0.65, 1.82, 29.29], [-1.95, 0.88, 27.17], [-0.65, 1.82, 24.97], [-1.95, 0.92, 22.77], [-0.63, 1.87, 20.56], [-1.94, 1.13, 18.34], [-13.6, 0.88, 29.29], [-14.89, 5.58, 27.17], [-13.6, 0.88, 24.97], [-14.89, 5.59, 22.77], [-13.6, 0.82, 20.57], [-14.91, 5.62, 18.21], [-3.24, 5.58, 29.29], [-4.54, 4.64, 27.17], [-3.24, 5.58, 24.97], [-4.55, 4.68, 22.76], [-3.22, 0.02, 20.58], [-4.6, 4.99, 18.16], [-0.65, 4.64, 29.29], [-1.95, 3.7, 27.17], [-0.65, 4.64, 24.97], [-1.92, 3.74, 22.79], [-0.64, 4.71, 20.58], [-1.94, 4.03, 18.36], [-13.6, 3.7, 29.29], [-14.89, 2.76, 27.17], [-13.6, 3.7, 24.97], [-14.89, 2.76, 22.77], [-13.61, 3.66, 20.55], [-14.85, 2.8, 18.37], [-11.01, 2.76, 29.29], [-12.3, 1.82, 27.17], [-11.01, 2.76, 24.97], [-12.31, 1.79, 22.76], [-11.02, 2.61, 20.56], [-12.32, 1.57, 18.37], [-8.42, 1.82, 29.29], [-9.72, 0.88, 27.17], [-8.42, 1.82, 24.97], [-9.71, 0.83, 22.75], [-8.42, 1.75, 20.52], [-9.82, 0.36, 18.25], [-5.83, 0.88, 29.29], [-7.13, 5.58, 27.17], [-5.83, 0.88, 24.97], [-7.14, 5.57, 22.76], [-5.88, 0.9, 20.55], [-7.18, 0.06, 18.29], [-11.01, 5.58, 29.29], [-12.3, 4.64, 27.17], [-11.01, 5.58, 24.97], [-12.3, 4.6, 22.77], [-11.03, 5.44, 20.59], [-12.27, 4.43, 18.33], [-8.42, 4.64, 29.29], [-9.72, 3.7, 27.17], [-8.42, 4.64, 24.97], [-9.71, 3.66, 22.75], [-8.43, 4.55, 20.5], [-9.7, 3.22, 18.35], [-5.83, 3.7, 29.29], [-7.13, 2.76, 27.17], [-5.83, 3.7, 24.97], [-7.14, 2.75, 22.74], [-5.86, 3.77, 20.55], [-6.91, 2.98, 18.04]], "largest_force_eV_per_A": 0.078}, "notes_on_the_results": {"warnings": ["The joined cell has rearranged, moving an atom of B in B₁₃C₂ by 2.0 Å, and another search could end elsewhere."]}, "run_times": ["structure search with the learned potential PET-MAD and D3 (207 atoms): 620 s on 16 vCPUs (AMD EPYC).", "r²SCAN+rVV10 relaxation of a slab in our DFT code, 8 runs (72 to 207 atoms): 156 to 2,572 s each on 16 vCPUs (AMD EPYC, Intel Xeon).", "r²SCAN+rVV10 single point of a slab in our DFT code, 7 runs (72 to 207 atoms): 63 to 454 s each on 16 vCPUs (Intel Xeon)."]}